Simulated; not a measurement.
{"formula": "Ba3Ti2O7", "space_group": "Fmm2", "property": "surface energy and band edges", "of": {"face": "(0 1 0)", "termination": "BaO, with TiO2 at 1.92 Å beneath it as cut"}, "method": {"name": "r²SCAN on a slab, with HSE06 for the band edges that are marked so", "program": "dft", "known_error": "In our tests on ten faces, ionisation energies were on average 0.4 eV off in HSE06 and 0.8 in r²SCAN, and up to 1.1 and 1.7 too low (MgO), and seven faces' affinities 0.3 and 0.4 eV off on average, and up to 0.9 and 1.2; the surface energy is untested."}, "notes": ["The cut breaks 12.3 Ba–O (2.77 Å) bonds per nm², for the two new faces together.", "The slab is bare and stoichiometric. A learned potential (PET-OMat) chose its cut and starting positions, from which r²SCAN relaxed it, with its middle held. A reconstruction may have been missed.", "The remaining notes are on the crystal's structure and ground state.", "The gap in r²SCAN is typically 20 to 30% too narrow, by our tests."], "structure": {"cell": {"a": 5.697, "b": 21.234, "c": 5.714}, "sites": [["Ba", "4a", 0, 0, 0], ["Ba", "8c", 0, 0.1835, 0.0014], ["Ti", "8c", 0, 0.095, 0.4882], ["O", "4a", 0, 0, 0.5147], ["O", "8c", 0, 0.1861, 0.5142], ["O", "16e", 0.245, 0.0945, 0.2659]], "relaxed_in": "r²SCAN", "starting_structure": "a calculated one from the Materials Project", "slab": {"atoms": 24, "thickness_A": 21.2, "surface_cell": {"a": 4.03, "b": 4.03, "gamma": 90.2}}}, "values": {"surface_energy_J_per_m2": 0.42, "ionisation_energy_eV": 3.35, "electron_affinity_eV": 0.58, "ionisation_energy_hse06_eV": 4.01, "electron_affinity_hse06_eV": 0.14, "tensile_surface_stress_averaged_over_directions_N_per_m": 1.3, "outer_atoms_move_out_from_slab_middle_A": {"Ba": -0.01, "O": -0.02}}, "ground_state": {"method": "r²SCAN", "program": "dft", "energy_above_hull_meV_per_atom": 5, "magnetic_order": "none"}, "run_times": {"this_property": ["The learned potential PET-OMat, first guess at the structure, which DFT may not use (12 atoms): 8 s on 4 vCPUs (Intel Xeon).", "The learned potential PET-OMat, screening and relaxations of candidate slabs, 3 runs (at most 128 atoms): from 2.1 min (1 face) to 5.2 min (14 faces) on 16 vCPUs (AMD EPYC), summing to 9.7 min.", "r²SCAN relaxation in a fixed cell (12 atoms, 16 k-points, cell with vacuum, 5 steps): 17 s on 4 vCPUs (Intel Xeon 6975P-C).", "r²SCAN relaxation in a fixed cell, 5 runs (cell with vacuum): from 11 s (24 atoms, 16 k-points, 3 steps) to 3.3 min (168 atoms, 3 k-points, 8 steps) on 16 vCPUs (AMD EPYC), summing to 7.3 min.", "r²SCAN single point, 6 runs: from 7 s (12 atoms, 75 k-points) to 18 s (24 atoms, 25 k-points, cell with vacuum) on 4 vCPUs (AMD EPYC), summing to 67 s.", "r²SCAN single point, 6 runs (cell with vacuum): from 21 s (48 atoms, 6 k-points) to 2.1 min (168 atoms, 4 k-points) on 16 vCPUs (AMD EPYC), summing to 5.3 min.", "r²SCAN single point with band energies, 3 runs (cell with vacuum): from 23 s (24 atoms, 25 k-points, bands at 34 k-points) to 5.3 min (168 atoms, 4 k-points, bands at 12 k-points) on 16 vCPUs (AMD EPYC), summing to 7.2 min.", "r²SCAN single point with band energies, 2 runs (12 atoms, bands at 1 k-point): 8 s (49 k-points) and 11 s (64 k-points) on 4 vCPUs (AMD EPYC).", "HSE06 single point with band energies (12 atoms, 64 k-points, bands at 2 k-points): 18 s on 16 vCPUs (AMD EPYC).", "HSE06 single point, 2 runs (cell with vacuum): 21 s (12 atoms, 9 k-points) and 28 min (48 atoms, 6 k-points) on 16 vCPUs (AMD EPYC).", "HSE06 single point (108 atoms, 3 k-points, cell with vacuum): 2.2 h on 32 vCPUs (Intel Xeon).", "Together these used 84 vCPU-hours.", "These runs were for 3 cuts of its faces together."]}}